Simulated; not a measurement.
{"formula": "Tl2CeUS4", "space_group": "P2/m", "property": "effective masses", "method": {"name": "r²SCAN+rVV10 without spin–orbit coupling or phonons, as the bare bands' conductivity masses, averaged over each edge's carriers at 300 K", "program": "The DFT code and BoltzTraP2 26.3.1"}, "notes": ["A carrier's mass is the harmonic mean over directions.", "The distance to the next band is the least at one k-point, among the states within 0.1 eV of the edge.", "The moments are held in their order, which a real crystal may have lost at 300 K. Another order, even of nearly the same energy, can halve or double a heavy mass.", "In reality an actinide's 5f bands are much changed by spin–orbit coupling and by correlation, which are left out, so the figures for any edge that is made of them are only a rough guide.", "The remaining notes are on the crystal's structure and ground state.", "r²SCAN leaves the 4f electron of trivalent Ce at the Fermi level, which can make an insulator a metal. A partly filled 4f shell has several states in r²SCAN, and a calculation can end in one that is up to 0.1 eV per atom above the lowest.", "A partly filled 5f shell has several states in r²SCAN, and a calculation can end in one that is up to 0.1 eV per atom above the lowest, with another gap and another ranking of the magnetic orders.", "The ground state's moments on uranium are the spins alone, without the orbital moments that spin–orbit coupling brings. The real moments on uranium, and their order, may be quite different, or they may vanish.", "r²SCAN puts the filled 5f levels of uranium too high and the empty ones too low, so the real gap may be much wider than r²SCAN's.", "With spin–orbit coupling a gap in r²SCAN+rVV10 is usually too narrow, so it needn't be nearer the real one than the gap without.", "r²SCAN+rVV10 can choose the wrong magnetic order, or give one to a crystal that really has none."], "caution": "Some of these results are doubtful; see the notes after them.", "values": {"electron_mass_mₑ": 3.5, "electron_masses_by_direction_mₑ": {"at 12° from [101]": 2.7, "along b": 3.0, "at 7° from [10−1]": 6.5}, "electron_density_of_states_mass_mₑ": 3.5, "effective_density_of_conduction_states_at_300_K_per_cm3": 1.6e+20, "distance_to_the_next_conduction_band_of_its_spin_eV": 0.01, "hole_mass_mₑ": 7.7, "hole_masses_by_direction_mₑ": {"along b": 3.9, "at 18° from the normal to the bc plane": 11, "at 18° from c": 24}, "hole_density_of_states_mass_mₑ": 10, "effective_density_of_valence_states_at_300_K_per_cm3": 8e+20, "distance_to_the_next_valence_band_of_its_spin_eV": 0.0}, "structure": {"cell": {"a": 7.178, "b": 4.143, "c": 7.809, "beta": 107.77}, "sites": [["Tl", "1a", 0, 0, 0], ["Tl", "1e", 0.5, 0.5, 0], ["Ce", "1f", 0, 0.5, 0.5], ["U", "1g", 0.5, 0, 0.5], ["S", "2m", 0.2403, 0, 0.7057], ["S", "2n", 0.2703, 0.5, 0.2957]], "relaxed_in": "r²SCAN+rVV10", "starting_structure": "a calculated one from the Alexandria database"}, "ground_state": {"method": "r²SCAN+rVV10", "program": "dft", "energy_above_hull_meV_per_atom": 57, "magnetic_order": "antiferromagnetic"}, "notes_on_the_results": {"notes": ["The gap of these bands, 0.61 eV, is well under HSE06's, 1.42, so their edges may be other states than the real ones, or have other shapes.", "The conduction band may be cerium's 4f, which r²SCAN misplaces.", "The magnetic cell is twice as large as the crystal's primitive cell. That folds the bands, so the next band can be the same one, brought from another wavevector."], "on_the_method": {"known_error": "We have no test on magnets or on bands as narrow as its electrons' and holes', whose masses depend strongly on the functional, and whose real carriers often hop as small polarons."}}, "run_times": {"this_property": ["r²SCAN+rVV10 single point with band energies, 6 runs (16 atoms, 90 k-points, spin-polarised): from 6.4 min (bands at 44 k-points) to 12 min (bands at 320 k-points) on 16 vCPUs (Intel Xeon), summing to 54 min.", "BoltzTraP2, band interpolation and Boltzmann transport (16 atoms, 24 bands, 286 irreducible k-points): 6 s on 4 vCPUs (AMD EPYC).", "Together these used 14 vCPU-hours."]}}